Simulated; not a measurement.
{"formula": "La2Ag3Zn", "space_group": "Pmm2", "property": "relaxed structure and formation energy", "method": {"name": "r²SCAN", "program": "dft", "known_error": "On alloys and other crystals with few anions or none in our tests, it missed measured formation enthalpies by 0.05 eV per atom and volumes by 1.5% on average. Its competing phases and elements may have used any of our builds. Put on one zero, their energies agreed within 0.13 meV per atom in nine of ten, but about one magnetic run in fifty ended in another state."}, "notes": ["A learned potential took the relaxation's first steps, and DFT finished it. No distortion of lower symmetry was looked for, except any that an order of spins or orbitals brings, so the crystal may be unstable against one.", "The hull is built from a list of measured and predicted phases of these elements, in the same method. Most of those were relaxed by a learned potential and then loosely by DFT, which in a few left the potential's cell as it was.", "In our tests the cohesive energies of 22 transition metals missed by 0.4 eV per atom on average, and a compound carries its elements' errors in proportion.", "The states at the Fermi level are averaged over about 0.1 eV.", "A label such as La1 counts that element's sites, in the structure's order.", "The formation energy is relative to double hcp La, fcc Ag and hcp Zn."], "values": {"formation_energy_eV_per_atom": -0.324, "energy_above_hull_meV_per_atom": 2, "cohesive_energy_eV_per_atom": 3.31, "band_gap_eV": 0.0, "states_at_fermi_level_per_eV_per_atom": 0.67, "unenhanced_sommerfeld_coefficient_mJ_per_K2_per_mol_of_atoms": 1.58, "density_g_per_cm3": 7.62, "volume_Å3_per_atom": 24.22, "magnetic_order": "none", "dimensions_of_bonding": 3, "is_polar": true, "nearest_neighbours_Å": {"Ag–Zn": 2.68, "Ag–Ag": 2.79, "La–Ag": 3.23, "La–Zn": 3.26}, "neighbours": {"La1": "8 Ag (2 at 3.23, 4 at 3.29 and 2 at 3.35 Å), 4 Zn at 3.31 Å and 2 La at 3.74 Å", "La2": "2 Zn at 3.26 Å, 10 Ag (4 at 3.32, 4 at 3.33 and 2 at 3.41 Å) and 2 La at 3.74 Å", "Ag1": "2 Zn at 2.68 Å, 1 Ag at 2.79 Å and 6 La (2 at 3.23 and 4 at 3.33 Å)", "Ag2": "3 Ag at 2.79 Å and 6 La (4 at 3.32 and 2 at 3.35 Å)", "Ag3": "1 Zn at 2.68 Å, 2 Ag at 2.79 Å and 6 La (4 at 3.29 and 2 at 3.41 Å)", "Zn": "3 Ag at 2.68 Å and 6 La (2 at 3.26 and 4 at 3.31 Å)"}, "shortest_distances_of_other_pairs_Å": {"Zn–Zn": 3.74}, "lowest_mixture_of_other_formulas": [{"formula": "LaAg2", "space_group": "Imma", "share_of_atoms": 0.5, "formation_energy_eV_per_atom": -0.3, "structure_is_from": "the Materials Project"}, {"formula": "LaAgZn", "space_group": "Imm2", "share_of_atoms": 0.5, "formation_energy_eV_per_atom": -0.352, "structure_is_by_analogy": true}], "energy_above_that_mixture_meV_per_atom": 2}, "structure": {"cell": {"a": 3.74, "b": 4.734, "c": 8.207}, "sites": [["La", "1a", 0, 0, 0], ["La", "1b", 0, 0.5, 0.493], ["Ag", "1c", 0.5, 0, 0.3205], ["Ag", "1c", 0.5, 0, 0.6608], ["Ag", "1d", 0.5, 0.5, 0.8409], ["Zn", "1d", 0.5, 0.5, 0.1674]], "relaxed_in": "r²SCAN", "before_relaxation": {"source": "a calculated one from the Open Quantum Materials Database", "space_group": "Pmm2", "cell": {"a": 3.665, "b": 4.801, "c": 8.342}, "sites": [["La", "1a", 0, 0, 0], ["La", "1b", 0, 0.5, 0.4949], ["Ag", "1c", 0.5, 0, 0.3219], ["Ag", "1c", 0.5, 0, 0.6614], ["Ag", "1d", 0.5, 0.5, 0.8413], ["Zn", "1d", 0.5, 0.5, 0.1678]]}}, "notes_on_the_results": {"notes": ["Another structure of this formula, one from OQMD in space group Cm, is level with the crystal, and its volume is about 2% smaller.", "No lower state came from starting with parallel or opposed spins."]}, "run_times": {"relaxation_and_ground_state": ["The learned potential PET-MAD, first guess at the structure, which DFT may not use (6 atoms): 14 s on 4 vCPUs (AMD EPYC).", "r²SCAN single point, 12 runs: from 11 s (6 atoms, 210 k-points, light settings) to 46 s (12 atoms, 120 k-points, spin-polarised, light settings) on 4 vCPUs (AMD EPYC), summing to 4.2 min.", "r²SCAN single point, 2 runs (12 atoms, spin-polarised, light settings): 17 s (128 k-points) and 22 s (126 k-points) on 16 vCPUs (AMD EPYC).", "r²SCAN relaxation (6 atoms, 240 k-points, 5 steps): 27 s on 4 vCPUs (AMD EPYC).", "r²SCAN relaxation (6 atoms, 630 k-points, 4 steps): 16 s on 16 vCPUs (AMD EPYC).", "r²SCAN single point with band energies (6 atoms, 320 k-points, bands at 275 k-points): 18 s on 16 vCPUs (AMD EPYC).", "Together these used 39 vCPU-minutes."]}}